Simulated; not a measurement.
{"formula": "PdAl2", "space_group": "Fm-3m", "property": "surface energy and work function", "of": {"face": "(1 1 1)", "termination": "Al, with Pd at 0.85 Å beneath it as cut"}, "method": {"name": "r²SCAN on a slab", "program": "dft", "known_error": "In our r²SCAN tests, work functions were 0.2 eV too low on average and up to 0.7 (37 faces of 16 crystals), and five elements' mean surface energies within 21% of measurement; compounds' are untested."}, "notes": ["The surface stress is rough: in our test on one face of a metal, it went from 0.8 to 1.9 N/m with the mesh and the thickness.", "The cut breaks 19.9 Al–Al (2.95 Å) and 13.3 Pd–Al (2.56 Å) bonds per nm², for the two new faces together.", "The slab is bare and stoichiometric. A learned potential (PET-OMat) chose its cut and starting positions, from which r²SCAN relaxed it. A reconstruction may have been missed, and no other thickness was tried."], "values": {"surface_energy_J_per_m2": 1.25, "work_function_eV": 4.13, "tensile_surface_stress_averaged_over_directions_N_per_m": -2.1, "outer_atoms_move_out_from_slab_middle_A": {"Al": -0.34}}, "structure": {"cell": {"a": 5.902}, "sites": [["Pd", "4a", 0, 0, 0], ["Al", "8c", 0.25, 0.25, 0.25]], "relaxed_in": "r²SCAN", "starting_structure": "a calculated one from the Materials Project", "slab": {"atoms": 15, "thickness_A": 17.0, "surface_cell": {"a": 4.17, "b": 4.17, "gamma": 120.0}}}, "ground_state": {"method": "r²SCAN", "program": "dft", "energy_above_hull_meV_per_atom": 39, "magnetic_order": "none"}, "run_times": {"this_property": ["The learned potential PET-OMat, first guess at the structure, which DFT may not use (3 atoms): 13 s on 4 vCPUs (AMD EPYC).", "The learned potential PET-OMat, screening and relaxations of candidate slabs, 3 runs (at most 112 atoms): from 27 s (1 face) to 98 s (7 faces) on 16 vCPUs, summing to 2.8 min.", "r²SCAN relaxation in a fixed cell, 5 runs (cell with vacuum): from 8 s (15 atoms, 81 k-points, 4 steps) to 2.9 min (30 atoms, 49 k-points, 4 steps) on 16 vCPUs (AMD EPYC), summing to 6.2 min.", "r²SCAN single point, 4 runs: from 10 s (3 atoms, 3,380 k-points) to 26 s (6 atoms, 2,200 k-points) on 4 vCPUs (AMD EPYC), summing to 71 s.", "r²SCAN single point, 5 runs: from 17 s (24 atoms, 130 k-points, cell with vacuum) to 44 s (48 atoms, 65 k-points, cell with vacuum) on 16 vCPUs, summing to 2.3 min.", "Together these used 3.1 vCPU-hours.", "These runs were for 5 cuts of its faces together."]}}